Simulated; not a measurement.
{"formula": "RbTl3In2Br6", "space_group": "C2/m", "property": "band gap", "method": {"name": "HSE06, without phonons or spin–orbit coupling, but for the values that name the coupling", "program": "dft", "known_error": "In our tests on 150 semiconductors to which it gave 1 to 4 eV, HSE06 missed the measured gap by 0.3 eV on average, and was up to about 1 eV too narrow in ionic ones."}, "notes": ["The change that spin–orbit coupling makes to the gap is from HSE06 made self-consistent with it.", "In our tests on five halides of Tl or Pb, HSE06's gap with the coupling was 0.4 to 1.0 eV narrower than the measured one.", "Coordinates of k are in the reciprocal axes of the conventional cell."], "values": {"band_gap_eV": 2.63, "gap_type": "indirect, but nearly direct", "valence_top_at": "Γ", "conduction_bottom_at": "zone-boundary point k = (0, 1, 0)", "least_direct_gap_eV": 2.65, "least_direct_gap_at": "zone-boundary point k = (0, 1, 0)", "band_gap_with_spin_orbit_eV": 2.5, "least_direct_gap_with_spin_orbit_eV": 2.52}, "structure": {"cell": {"a": 8.116, "b": 14.037, "c": 8.119, "beta": 109.44}, "sites": [["Rb", "2a", 0, 0, 0], ["Tl", "2d", 0, 0.5, 0.5], ["Tl", "4h", 0, 0.1641, 0.5], ["In", "4g", 0, 0.3324, 0], ["Br", "4i", 0.2591, 0, 0.7543], ["Br", "8j", 0.2455, 0.3304, 0.7473]], "relaxed_in": "r²SCAN+rVV10", "starting_structure": "a calculated one from the Alexandria database"}, "ground_state": {"method": "r²SCAN+rVV10", "program": "dft", "energy_above_hull_meV_per_atom": 50, "band_gap_eV": 2.2, "band_gap_with_spin_orbit_eV": 2.06, "magnetic_order": "none"}, "run_times": {"this_property": ["HSE06 single point with band energies (12 atoms, 3×3×3 k-mesh, bands at 4 k-points): 29 s on 16 vCPUs (Intel Xeon).", "HSE06 single point (12 atoms, 8 k-points): 9 s on 16 vCPUs (Intel Xeon).", "HSE06+SOC single point (12 atoms, 8 k-points): 42 s on 16 vCPUs (AMD EPYC).", "Together these used 21 vCPU-minutes."]}}